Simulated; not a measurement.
{"formula": "GaS", "space_group": "P6_3/mmc", "property": "the elastic constants, and the bulk, shear and Young's moduli", "method": {"name": "small strains, starting from the crystal as relaxed in r²SCAN+D3", "program": "our DFT code", "run_in": "r²SCAN+D3", "as_run": ["Our DFT code strained the relaxed crystal, in r²SCAN+D3."], "by_quantity": ["bulk modulus: r²SCAN+D3, Hill's mean"], "in_general": "The cell is strained slightly along each independent direction, its atoms are relaxed, and the elastic constants are read from the stresses, in the ground state's own method and magnetic order. The moduli are Hill's means for a dense polycrystal at 0 K. They say how a perfect crystal gives at first, and nothing of when it yields or breaks. Our DFT code, VASP or ABINIT gives the forces and stresses, and our own scripts fit the constants to them. Outside our DFT code they also relax the atoms, and they correct VASP's stress for its cutoff."}, "notes": ["Our DFT code strained the relaxed crystal, in r²SCAN+D3."], "caution": "Some of these results are doubtful; see the notes after them.", "values": {"bulk_modulus_in_GPa": 36, "shear_modulus_in_GPa": 23, "Young's_modulus_in_GPa": 56}, "structure": {"cell": {"a": 3.578, "c": 15.553}, "sites": [["Ga", "4f", "1/3", "2/3", 0.1717], ["S", "4f", "1/3", "2/3", 0.603]], "relaxed_in": "r²SCAN+D3", "starting_structure": "a measured one from the Crystallography Open Database"}, "notes_on_the_results": {"notes": ["Elastic constants in GPa (atoms relaxed under strains of about 1%, x along a and y in the plane of a and b): C₁₁ = 124, C₁₂ = 32.1, C₁₃ = 9.6, C₃₃ = 37.0, C₄₄ = 9.7.", "A polycrystal, by Hill's mean: bulk modulus 36.1 GPa, shear modulus 22.7 GPa, Young's modulus 56.3 GPa, Poisson's ratio 0.24. The crystal is so anisotropic that the mean is only a rough guide, since Reuss's and Voigt's bounds put the bulk modulus between 29.2 and 43.0 GPa and the shear modulus between 16.9 and 28.6 GPa."]}, "run_times": {"this_calculation": ["Our DFT code, r²SCAN+D3 relaxation in a fixed cell for the elastic constants, 3 runs (8 atoms, 128 k-points): from 6 s (1 step) to 21 s (4 steps) on 4 vCPUs (Intel Xeon), summing to 45 s.", "Our DFT code, r²SCAN+D3 relaxation in a fixed cell for the elastic constants, 2 runs (8 atoms, 128 k-points): 31 s (4 steps) and 31 s (5 steps) on 16 vCPUs (Intel Xeon).", "Together these used 20 vCPU-minutes."]}}